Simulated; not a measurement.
{"material": "Fe(110) on SnO(001) (litharge structure)", "family": "metal films on oxides and halides", "design": {"metal": "Fe(110)", "substrate": "SnO(001)"}, "interface": "Fe(110) on SnO(001) (litharge structure)", "metal_structure": "bcc", "model": "A clean film on a clean face, at 0 K. It is strained to a common cell with at least six of its atoms to a layer, and never to a smaller one or a multiple of that, even where the two lattices match, so it usually meets the face at many different sites. The work of adhesion is the work to part them, or twice the metal's surface energy if that is less. The contact angle follows from it by the Young–Dupré equation.", "method": "r²SCAN+rVV10 with PAW at 450 eV, in the DFT code. The learned potential PET-MAD searched for the face's reconstruction and the film's placing, and DFT relaxed the lowest that it found, with the ceramic's lower half held and the film's outer layers rigid. There is no dipole correction. Each material's crystal and surface energy, and an insulator's band edges, were calculated once beforehand, and aren't among this design's timed runs.", "check_against_measurements": {"summary": "The work of adhesion was compared with published wetting, mostly read at second hand (Harding 1970, Ogino 1973, Li 1992, Gladkikh 2015, and others). Nearly all is of liquid drops, whose works were divided by 0.78, the median ratio of the liquids' measured tensions to the calculated surface energies. On 46 pairs, changes were 0.73 J/m² off, against 0.84 for predicting none, but changes of substrate alone were no better than predicting none, and Fe, Co and Ni on silica came out about 1 J/m² too low. So the least change is supported only for a change of metal. A single contact angle, fitted to all pairs, does better, at 0.60. Pairs that reacted in the laboratory were left out, though some are allowed here, such as Ti on MgO. The angle was not scored, and the height and the barrier are unchecked. Three pairs that were found later, on Y₂O₃ and BaTiO₃, were missed by 0.4 to 0.6 J/m², and leave those figures nearly as they are. Only 16 of the listed crystals were compared, so the rest are unchecked, as are films of Sb, Bi and compounds.", "properties": {"work of adhesion": {"bar": "missed, with an error in a change of 0.73 J/m² where at most 0.45 was allowed, and 73% of signs right where 80% were needed", "least_change_taken_as_resolved": "0.8 J/m²"}}, "failed": {"a work of adhesion's change between two substrates": "an error in a change of 0.68 J/m², against a bar of 0.45 and 0.60 for predicting no change"}}, "warnings": ["A barrier below about 1 eV may be no barrier at all, since r²SCAN's Fermi level stops near its own conduction edge, which lies up to 0.8 eV below HSE06's.", "PET-MAD has no spin and distorts iron films, so this placing is little better than random. A defect left in the film can lower the work by about 0.25 J/m².", "The pair was screened for reactions by a potential with no spin, which can miss this metal's."], "caution": "Some of these results are doubtful; see the notes after them.", "work_of_adhesion_J_per_m2": 1.67, "work_to_part_J_per_m2": 1.67, "work_to_part_before_sides_relax_J_per_m2": 1.7, "work_to_part_by_PET_MAD_J_per_m2": 1.79, "given_back_as_sides_relax_J_per_m2": {"film": 0.03, "ceramic": 0.0}, "contact_angle_degrees": 114, "metal_surface_energy_J_per_m2": 2.84, "ceramic_surface_energy_mean_of_both_faces_J_per_m2": 0.26, "first_layer_above_highest_ceramic_atom_angstrom": 2.33, "first_layer_to_nearest_ceramic_atom": {"Fe–Sn": {"least_angstrom": 2.49, "mean_angstrom": 2.81, "film_atoms": 15, "film_atoms_near_the_least": 8, "near_means_within_angstrom": 0.35}, "Fe–O": {"least_angstrom": 3.47, "mean_angstrom": 3.67, "film_atoms": 15, "film_atoms_near_the_least": 13, "near_means_within_angstrom": 0.35}}, "in_the_top_angstrom_of_a_cell_of_the_bare_face": "1 Sn", "area_angstrom2": 86.3, "film_principal_strains": [0.0292, -0.0297], "angle_as_laid_between_film_shortest_in_plane_bond_and_face_shortest_repeat_degrees": 18.4, "k_mesh": [4, 2, 1], "electron_barrier_with_HSE06_edges_eV": -0.22, "ceramic_HSE06_gap_on_its_mesh_eV": 0.25, "barrier_range_over_the_middle_atoms_eV": 0.06, "barrier_definition": "The bulk's HSE06 conduction edge, lined up on the electrostatic potential at the slab's middle atoms, less the slab's r²SCAN+rVV10 Fermi level. The range is the span of those atoms' line-ups. That span is between single sites of a thin, relaxed slab, and isn't the mean's error. In 173 test designs the innermost atoms alone moved the mean by at most about 0.25 eV.", "bulk_HSE06_and_r2SCAN_edges_seconds_on_16_CPUs": 43, "crystals": ["SnO is indexed in P4/nmm, with a = 3.793 Å, c = 4.761 Å, as DFT relaxed it. It started from the Crystallography Open Database's entry 1100021, which PET-MAD relaxed first."], "structure_relaxed_by_PET_MAD": {"cell_angstrom": [[-7.586, 0.0, 0.0], [-3.793, -11.379, 0.0], [0.0, 0.0, 26.328]], "elements": ["Sn", "Sn", "Sn", "Sn", "Sn", "Sn", "O", "O", "O", "O", "O", "O", "O", "O", "O", "O", "O", "O", "Sn", "Sn", "Sn", "Sn", "Sn", "Sn", "Sn", "Sn", "Sn", "Sn", "Sn", "Sn", "O", "O", "O", "O", "O", "O", "O", "O", "O", "O", "O", "O", "Sn", "Sn", "Sn", "Sn", "Sn", "Sn", "Fe", "Fe", "Fe", "Fe", "Fe", "Fe", "Fe", "Fe", "Fe", "Fe", "Fe", "Fe", "Fe", "Fe", "Fe", "Fe", "Fe", "Fe", "Fe", "Fe", "Fe", "Fe", "Fe", "Fe", "Fe", "Fe", "Fe", "Fe", "Fe", "Fe", "Fe", "Fe", "Fe", "Fe", "Fe", "Fe", "Fe", "Fe", "Fe", "Fe", "Fe", "Fe", "Fe", "Fe", "Fe", "Fe", "Fe", "Fe", "Fe", "Fe", "Fe", "Fe", "Fe", "Fe", "Fe", "Fe", "Fe", "Fe", "Fe", "Fe"], "positions_angstrom": [[-7.586, -5.69, 5.5], [-7.586, -1.897, 5.5], [-3.793, -5.69, 5.5], [-3.793, -1.897, 5.5], [-7.586, -9.482, 5.5], [-3.793, -9.482, 5.5], [-7.586, -7.586, 6.658], [-7.586, -3.793, 6.658], [-3.793, -7.586, 6.658], [-3.793, -3.793, 6.658], [-3.793, -0.0, 6.658], [-0.0, -0.0, 6.658], [-5.689, -5.69, 6.658], [-5.689, -1.897, 6.658], [-1.896, -5.69, 6.658], [-1.896, -1.897, 6.658], [-5.689, -9.482, 6.658], [-9.482, -9.482, 6.658], [-5.689, -7.586, 7.811], [-5.689, -3.793, 7.811], [-9.482, -7.586, 7.811], [-1.896, -3.793, 7.811], [-1.896, 0.0, 7.811], [-5.689, 0.0, 7.811], [-7.518, -5.729, 10.655], [-7.534, -1.863, 10.646], [-3.827, -5.704, 10.657], [-3.813, -1.879, 10.647], [-7.546, -9.495, 10.665], [-3.796, -9.509, 10.667], [-7.575, -7.612, 11.828], [-7.532, -3.787, 11.789], [-3.775, -7.61, 11.818], [-3.82, -3.782, 11.802], [-3.768, -0.003, 11.842], [-0.002, -0.008, 11.859], [-5.678, -5.727, 11.924], [-5.677, -1.864, 11.832], [-1.879, -5.679, 11.712], [-1.884, -1.914, 11.806], [-5.674, -9.484, 11.847], [-9.468, -9.513, 11.835], [-5.653, -7.642, 13.066], [-5.688, -3.756, 12.952], [-9.466, -7.596, 12.88], [-1.868, -3.792, 12.853], [-1.874, -0.043, 12.952], [-5.65, 0.055, 13.043], [-11.491, -14.495, 15.076], [-13.552, -15.972, 15.146], [-15.463, -17.471, 15.098], [-10.813, -10.929, 15.312], [-12.807, -12.457, 15.331], [-14.825, -13.907, 15.332], [-16.769, -15.448, 15.376], [-11.235, -16.846, 15.312], [-13.122, -18.328, 15.219], [-11.312, -8.439, 15.118], [-13.102, -9.974, 15.105], [-15.097, -11.522, 15.053], [-9.488, -13.018, 15.072], [-14.242, -7.766, 15.429], [-8.829, -9.414, 15.298], [-10.763, -15.374, 17.026], [-12.679, -16.895, 17.026], [-14.643, -18.418, 16.981], [-9.081, -11.48, 16.856], [-11.062, -12.979, 16.857], [-13.073, -14.433, 16.875], [-15.103, -16.024, 16.928], [-17.102, -17.447, 16.879], [-8.296, -7.854, 17.013], [-10.324, -9.367, 16.996], [-12.335, -10.898, 17.017], [-14.348, -12.377, 17.017], [-16.313, -13.876, 17.04], [-12.723, -8.569, 16.983], [-14.695, -9.982, 16.853], [-11.812, -14.435, 18.81], [-13.835, -15.953, 18.81], [-15.858, -17.47, 18.81], [-10.548, -10.643, 18.81], [-12.571, -12.16, 18.81], [-14.594, -13.677, 18.81], [-16.617, -15.194, 18.81], [-11.054, -16.711, 18.81], [-13.077, -18.228, 18.81], [-11.307, -8.367, 18.81], [-13.33, -9.884, 18.81], [-15.352, -11.401, 18.81], [-9.79, -12.918, 18.81], [-14.088, -7.608, 18.81], [-8.525, -9.126, 18.81], [-10.422, -14.815, 20.828], [-12.445, -16.332, 20.828], [-14.468, -17.849, 20.828], [-9.158, -11.022, 20.828], [-11.18, -12.539, 20.828], [-13.203, -14.056, 20.828], [-15.226, -15.573, 20.828], [-17.249, -17.09, 20.828], [-7.893, -7.229, 20.828], [-9.916, -8.746, 20.828], [-11.939, -10.263, 20.828], [-13.962, -11.78, 20.828], [-15.985, -13.298, 20.828], [-12.698, -7.988, 20.828], [-14.72, -9.505, 20.828]]}, "structure_relaxed_by_DFT": {"cell_angstrom": [[-7.586, 0.0, 0.0], [-3.793, -11.379, 0.0], [0.0, 0.0, 26.328]], "elements": ["Sn", "Sn", "Sn", "Sn", "Sn", "Sn", "O", "O", "O", "O", "O", "O", "O", "O", "O", "O", "O", "O", "Sn", "Sn", "Sn", "Sn", "Sn", "Sn", "Sn", "Sn", "Sn", "Sn", "Sn", "Sn", "O", "O", "O", "O", "O", "O", "O", "O", "O", "O", "O", "O", "Sn", "Sn", "Sn", "Sn", "Sn", "Sn", "Fe", "Fe", "Fe", "Fe", "Fe", "Fe", "Fe", "Fe", "Fe", "Fe", "Fe", "Fe", "Fe", "Fe", "Fe", "Fe", "Fe", "Fe", "Fe", "Fe", "Fe", "Fe", "Fe", "Fe", "Fe", "Fe", "Fe", "Fe", "Fe", "Fe", "Fe", "Fe", "Fe", "Fe", "Fe", "Fe", "Fe", "Fe", "Fe", "Fe", "Fe", "Fe", "Fe", "Fe", "Fe", "Fe", "Fe", "Fe", "Fe", "Fe", "Fe", "Fe", "Fe", "Fe", "Fe", "Fe", "Fe", "Fe", "Fe", "Fe"], "positions_angstrom": [[-7.586, -5.69, 5.5], [-7.586, -1.897, 5.5], [-3.793, -5.69, 5.5], [-3.793, -1.897, 5.5], [-7.586, -9.482, 5.5], [-3.793, -9.482, 5.5], [-7.586, -7.586, 6.658], [-7.586, -3.793, 6.658], [-3.793, -7.586, 6.658], [-3.793, -3.793, 6.658], [-3.793, -0.0, 6.658], [-0.0, -0.0, 6.658], [-5.689, -5.69, 6.658], [-5.689, -1.897, 6.658], [-1.896, -5.69, 6.658], [-1.896, -1.897, 6.658], [-5.689, -9.482, 6.658], [-9.482, -9.482, 6.658], [-5.689, -7.586, 7.811], [-5.689, -3.793, 7.811], [-9.482, -7.586, 7.811], [-1.896, -3.793, 7.811], [-1.896, 0.0, 7.811], [-5.689, 0.0, 7.811], [-7.588, -5.694, 10.309], [-7.59, -1.909, 10.32], [-3.804, -5.708, 10.306], [-3.799, -1.908, 10.307], [-7.599, -9.498, 10.303], [-3.79, -9.498, 10.309], [-7.595, -7.596, 11.435], [-7.592, -3.807, 11.5], [-3.805, -7.614, 11.492], [-3.798, -3.801, 11.438], [-3.803, -0.019, 11.481], [-0.002, -0.005, 11.45], [-5.69, -5.707, 11.467], [-5.697, -1.909, 11.464], [-1.908, -5.704, 11.459], [-1.902, -1.906, 11.475], [-5.702, -9.5, 11.451], [-9.477, -9.499, 11.47], [-5.714, -7.616, 12.62], [-5.68, -3.803, 12.638], [-9.485, -7.604, 12.618], [-1.911, -3.804, 12.615], [-1.902, 0.001, 12.603], [-5.685, -0.027, 12.626], [-11.838, -14.576, 14.973], [-13.818, -16.107, 15.014], [-15.914, -17.553, 14.928], [-10.637, -10.766, 14.958], [-12.628, -12.315, 14.992], [-14.667, -13.857, 14.902], [-16.722, -15.313, 15.104], [-11.095, -16.874, 14.913], [-13.119, -18.375, 15.073], [-11.341, -8.468, 14.936], [-13.358, -10.02, 14.954], [-15.37, -11.548, 14.942], [-9.826, -13.037, 14.936], [-14.078, -7.751, 15.046], [-8.555, -9.259, 14.917], [-10.49, -14.958, 17.016], [-12.48, -16.486, 16.995], [-14.524, -17.993, 16.993], [-9.194, -11.167, 16.975], [-11.215, -12.683, 16.976], [-13.25, -14.197, 16.982], [-15.254, -15.721, 16.995], [-17.287, -17.233, 16.986], [-7.932, -7.378, 17.006], [-9.96, -8.9, 16.979], [-11.986, -10.409, 16.981], [-14.016, -11.931, 16.989], [-16.029, -13.445, 16.973], [-12.723, -8.137, 17.0], [-14.764, -9.652, 16.968], [-11.857, -14.598, 19.004], [-13.88, -16.115, 19.004], [-15.903, -17.632, 19.004], [-10.593, -10.805, 19.004], [-12.616, -12.322, 19.004], [-14.638, -13.84, 19.004], [-16.661, -15.357, 19.004], [-11.098, -16.874, 19.004], [-13.121, -18.391, 19.004], [-11.351, -8.53, 19.004], [-13.374, -10.047, 19.004], [-15.397, -11.564, 19.004], [-9.834, -13.081, 19.004], [-14.133, -7.771, 19.004], [-8.57, -9.288, 19.004], [-10.466, -14.978, 21.023], [-12.489, -16.495, 21.023], [-14.512, -18.012, 21.023], [-9.202, -11.185, 21.023], [-11.225, -12.702, 21.023], [-13.248, -14.219, 21.023], [-15.27, -15.736, 21.023], [-17.293, -17.253, 21.023], [-7.938, -7.392, 21.023], [-9.96, -8.909, 21.023], [-11.983, -10.426, 21.023], [-14.006, -11.943, 21.023], [-16.029, -13.46, 21.023], [-12.742, -8.15, 21.023], [-14.765, -9.668, 21.023]]}, "notes_on_the_results": {"known_limit": "The size of a negative barrier is unsure. Such a value says only that this method finds no barrier, with r²SCAN+rVV10's Fermi level above even HSE06's bulk conduction edge. Electrons can then enter the ceramic and bend its bands over 1 to 3 nm, so the value depends on the depth at which it's read, which here is the middle of a thin slab. On TiO₂ and titanates, and less so on NaTaO₃ and WO₃, a negative value may come more from the line-up than from bending, as it depends on which atoms place the edge. Which atoms place the edge correctly wasn't established.", "warnings": ["With so narrow a gap in HSE06, the slab probably has next to none in r²SCAN, so the barrier means little.", "The ceramic itself would cleave for less than the work of adhesion, at 0.51 J/m²."]}, "run_times": ["search of a film's placings with PET-MAD (108 atoms): 103 s on 16 vCPUs (AMD EPYC).", "r²SCAN+rVV10 relaxation of a slab (108 atoms): 1,287 s on 60 vCPUs (Intel Xeon).", "r²SCAN+rVV10 relaxation of a slab, 5 runs (48 to 60 atoms): 22 to 402 s each on 16 vCPUs (AMD EPYC, Intel Xeon).", "r²SCAN+rVV10 levels of a slab (108 atoms): 104 s on 60 vCPUs (AMD EPYC)."]}